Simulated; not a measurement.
{"material": "Ruddlesden–Popper Sr₄Ti₃O₁₀, as a (001) film clamped to the lattice of SrRuO₃", "wanted": "its permittivity, soft modes and gap, as a capacitor's dielectric", "series": ["Ruddlesden–Popper Srₙ₊₁TiₙO₃ₙ₊₁, as a (001) film clamped to the lattice of SrRuO₃: n changes", "Ruddlesden–Popper Sr₄Ti₃O₁₀, as a (001) film clamped to the lattice of an electrode: the electrode changes"], "method": "Plane-wave PAW DFT in VASP 6.6.1 (a patched build, r10), at 0 K and without spin, in a neutral periodic cell, Sr₈Ti₆O₂₀. It has a cutoff of 600 eV, mostly the GW potentials, a correction for Pulay stress, and 16 k-points, moved a quarter of a step off Γ. The learned potential PET-MAD searched for distortions from 33 shaken starts, and PBEsol relaxed its lowest 2 minima and went on from the lowest. Each functional relaxed the atoms and the lattice itself, and went on downhill wherever a vibration at Γ was unstable, alone or with a strain, whose stiffness was taken from the learned potential. So only distortions with this cell's period were tried. The film is a bulk cell with no surfaces, which can stretch and shear out of its plane. Its strain is counted from the stress-free cell's lattice in the same functional, made tetragonal at its own volume, and is positive in tension. The electrode gives only its lattice, which is relaxed in that functional without spin. The misfit is between the two crystals' lattices, each averaged to its ideal phase's symmetry. Force constants are by central differences: along all 99 directions in PBEsol, and along the soft and polar ones (23 in r²SCAN+rVV10 and 22 in the LDA) in the others, with PBEsol's between the rest. Optical permittivities and Born charges are by perturbation theory, which VASP doesn't have for meta-GGAs. So each permittivity that is labelled r²SCAN+rVV10 has that functional's structure and forces, but PBEsol's optical part and Born charges on that structure. For fields of 1 MV/cm, the atoms are relaxed at fixed strain under the field's forces on their zero-field Born charges, with the symmetry that the field leaves. Gaps are on a finer mesh through Γ. A hybrid's is for the r²SCAN+rVV10 structure, as PBEsol's gap there plus the hybrid's change from it on a coarse mesh. The dielectric-dependent hybrid is PBE0 with its share of exact exchange set to 1 over PBEsol's mean optical permittivity there.", "definitions": "Permittivities are relative and at fixed strain, for one domain with classical ions at 0 K, and have no part from moving walls, hopping defects or carriers. a, b and c are the conventional axes of the ideal Ruddlesden–Popper structure, as this cell deforms them. Where it shears them, values along a, b and c are along the three perpendicular directions that lie nearest to them. A mean is a third of the trace. A numerical range is for every force constant being 0.1 eV/Å² stiffer or softer, and a permittivity is given as over a value where a direction that carries a dipole is too flat to resolve. The permittivity between two fields is the change in electric displacement over the change in field, each applied to the relaxed cell. An axis's soft mode is the lowest transverse vibration that gives at least a tenth of the ions' permittivity along it, or else the one that gives most. Where several give about a tenth, a slight change in the forces can change which that is. Even with no strain, a film's plane can split equal vibrations, and so their share. A negative frequency is an imaginary one. A polar distortion is one that allows a polarisation which the ions on their ideal sites wouldn't, and may be only a dopant's off-centring. Shifts are from the nearest ideal sites, less the anions' mean shift. Their polarisation has no part from the electrons, and includes that of the atoms that move around a dopant or vacancy, which isn't ferroelectricity. Space groups hold within 0.012 Å, and coordinations are Hoppe's effective ones. A cell's framework is the bonds of the cations on Ti's sites, up to 1.3 times each one's mean length. The cell counts as its phase while it keeps most of the ideal framework's bonds, gains few others, and keeps roughly its shape, so it may be tilted, distorted, or rebuilt around a dopant.", "known_errors": ["Against measurements, where the first method is judged by marks that were set beforehand. In these checks alone, a cell with any polar distortion counts as having a 1/ε of 0, since none of the measured crystals is ferroelectric.", "1/ε of titanates and KTaO₃ at room temperature, in r²SCAN+rVV10, PBEsol and the LDA: 5 values are off by a mean 46%, 61% and 32%, or with signs −43%, −61% and −12% (mark 20%). That misses. Scored again afterwards, with each polar cell's own permittivity: 5 values are off by a mean 36%, 42% and 32%, or with signs −33%, −41% and −12%.", "1/ε of rutile, titanates and BaZrO₃ under 50 K, in r²SCAN+rVV10, PBEsol and the LDA: 6 values are off by a mean 32%, 49% and 31%, or with signs −27%, −49% and −2.7% (mark 20%). That misses.", "1/ε between undoped oxides or their axes, in r²SCAN+rVV10, PBEsol and the LDA: 20 changes are off by 23%, 24% and 26% of their mean size (mark 50%); the sign is right in 20, 20 and 20 of 20 (mark 80%). That passes. Scored again afterwards, with each polar cell's own permittivity: 20 changes are off by 24%, 26% and 26% of their mean size; the sign is right in 20, 19 and 20 of 20.", "Whether a crystal, alloy or strained film is ferroelectric when cold, in r²SCAN+rVV10, PBEsol and the LDA: it's right in 17, 15 and 17 of 19 (mark 80%). That passes.", "Anatase's soft mode under strain, with no measurement on strained rutile, in r²SCAN+rVV10, PBEsol and the LDA: 3 changes are off by 113%, 121% and 62% of their mean size (mark 50%); the sign is right in 3, 3 and 3 of 3 (mark 100%). That misses.", "SrTiO₃'s permittivity between ±1 MV/cm at room temperature, from a fit that is probably extrapolated, and which of two directions in rutile a field lowers more, in r²SCAN+rVV10, PBEsol and the LDA: 1 value is off by 39%, 54% and 17%, or with signs 39%, 54% and 17% (mark 30%); the sign is right in 1, 1 and 1 of 1 (mark 100%). That misses.", "Undoped oxides' soft modes at room temperature, in r²SCAN+rVV10, PBEsol and the LDA: 11 values are off by a mean 17%, 27% and 15%, or with signs −14%, −27% and −9% (mark 15%). That misses.", "Lattice constants from rutile to RuO₂, IrO₂ and SnO₂, in r²SCAN+rVV10, PBEsol and the LDA: 6 changes are off by 10%, 17% and 16% of their mean size (mark 20%); the sign is right in 6, 6 and 6 of 6 (mark 100%). That passes.", "Undoped oxides' lattice constants at room temperature, in r²SCAN+rVV10, PBEsol and the LDA: 12 values are off by a mean 0.2%, 0.3% and 1.2%, or with signs −0.2%, −0.3% and −1.2% (mark 0.5%). That passes.", "Undoped oxides' optical permittivity, which for the first method is PBEsol's on its structure, in r²SCAN+rVV10, PBEsol and the LDA: 7 values are off by a mean 15%, 16% and 15%, or with signs 15%, 16% and 15% (mark 10%). That misses.", "Undoped oxides' gaps, mostly optical ones, in HSE06, the dielectric-dependent hybrid, r²SCAN+rVV10, PBEsol and the LDA: 18 values are off by a mean 8%, 6%, 29%, 42% and 40%, or with signs −2.6%, 3.0%, −29%, −42% and −40% (mark 10%); 11 changes are off by 38%, 20%, 38%, 48% and 43% of their mean size (mark 50%); the sign is right in 10, 11, 10, 9 and 10 of 11 (mark 80%). That passes.", "A ferroelectric cell's permittivity is that of one frozen domain. So a dopant or strain that makes it more polar can lower it here, and yet raise it at room temperature, by bringing the Curie point nearer. No such permittivity has a check against measurements.", "A finer k-mesh moved a soft mode's force constant by up to 0.1 eV/Å² in rutile, anatase and SrTiO₃, which is about 3% of a permittivity of 100, and 30% of one of 1,000. Equivalent axes can differ by as much. Four cases were repeated whole on finer meshes, which moved their gaps by under 1%.", "In the first 63 repeats in Quantum ESPRESSO, with other potentials, PBEsol's 1/ε differed by a median 3%. Soft crystals differed more: KTaO₃'s permittivity was about 330 here and 2,500 there, and BaO's 109 and 75.", "The learned potential slightly favours polar forms. Of the first 135 cells that were searched again from another seed, two ended lower, by 1 and 4 meV per formula unit. "], "doubts": ["Some of these results are doubtful; see the notes after them."], "static_permittivity_normal_to_the_film": {"r²SCAN+rVV10": 36.1, "LDA": 34.2}, "static_permittivity_along_a_b_c": {"r²SCAN+rVV10": [810, 810, 36.1], "LDA": [346, 346, 34.2]}, "mean_static_permittivity": {"r²SCAN+rVV10": 550, "LDA": 242}, "principal_static_permittivities": {"r²SCAN+rVV10": [36.1, 810, 810], "LDA": [34.2, 330, 361]}, "optical_permittivity_along_a_b_c": {"LDA": [5.75, 5.75, 5.54]}, "normal to the film": {"static_permittivity's_numerical_range": {"r²SCAN+rVV10": [35.7, 36.7], "LDA": [33.8, 34.7]}, "permittivity_between_fields_of_±1_MV_per_cm": {"r²SCAN+rVV10": 36.1, "LDA": 34.2}, "polarisation_gained_in_each_field_uC_per_cm2": {"r²SCAN+rVV10": [3.11, 3.11], "LDA": [2.94, 2.94]}, "energy_stored_in_each_field_J_per_cm3": {"r²SCAN+rVV10": [1.55, 1.55], "LDA": [1.47, 1.47]}}, "its_share_of_the_ions'_permittivity": {"r²SCAN+rVV10": [0.89, 0.89, 0.29], "LDA": [0.36, 0.36, 0.3]}, "gap_eV": {"r²SCAN+rVV10": 2.26, "LDA": 1.85, "HSE06": 3.39, "dielectric-dependent hybrid": 3.44}, "dielectric-dependent_hybrid's_share_of_exact_exchange": 0.176, "space_group": {"r²SCAN+rVV10": "I4/mmm", "PBEsol": "Cmc2_1, with a polar distortion", "LDA": "Cmce"}, "a_b_c_A": {"r²SCAN+rVV10": [3.91, 3.91, 28.0], "LDA": [3.864, 3.864, 27.695]}, "angles_deg": {"r²SCAN+rVV10": [90.0, 90.0, 90.0], "LDA": [90.0, 90.0, 90.0]}, "volume_per_formula_unit_A3": {"r²SCAN+rVV10": 213.99, "LDA": 206.77}, "mean_polar_shift_of_Ti_along_a_b_c_A": {"r²SCAN+rVV10": [0.0, 0.0, 0.0], "LDA": [0.0, 0.0, 0.0]}, "polarisation_of_the_ions'_shifts_by_formal_charges_uC_per_cm2": {"r²SCAN+rVV10": 0.0, "LDA": 0.0}, "mean_angle_at_the_anions_that_join_octahedra_deg": {"r²SCAN+rVV10": 179.0, "LDA": 176.5}, "as_a_film": {"normal_along_a_b_c": [0.0, 0.0, 1.0], "electrode's_a_A": {"r²SCAN+rVV10": [3.91], "LDA": [3.864]}, "strain_of_a_that_sets_the_plane_percent": {"r²SCAN+rVV10": [0.42], "LDA": [0.4]}, "mean_stress_in_the_plane_GPa": {"r²SCAN+rVV10": 1.4, "LDA": 1.3}, "energy_over_the_stress-free_cell_meV_per_formula_unit": {"r²SCAN+rVV10": 7.9, "LDA": 6.7}}, "what_explains_them_in_r²SCAN+rVV10": {"by_element": {"Sr": {"mean_bond_A": 2.709, "shortest_bond_A": 2.471, "coordination": 10.3, "largest_shift_A": 0.02}, "Ti": {"mean_bond_A": 1.955, "shortest_bond_A": 1.94, "coordination": 6.0, "largest_shift_A": 0.05}, "O": {"largest_shift_A": 0.06}}, "framework's_bonds": {"ideal": 36, "lost": 0, "new": 0}, "valence_edge": {"over_the_mean_potential_at_the_oxygen_cores_eV": 122.11, "elements'_shares": {"O": 0.98}}, "conduction_edge": {"over_the_mean_potential_at_the_oxygen_cores_eV": 124.37, "elements'_shares": {"Ti": 0.95}}}, "changes": {"from": "Ruddlesden–Popper Sr₄Ti₃O₁₀, as a (001) film at 0% biaxial strain", "1000 over the static permittivity normal to the film": {"r²SCAN+rVV10": 1.3, "LDA": 1.0, "methods_agree_on_the_sign": "yes"}, "1000 over the mean static permittivity": {"r²SCAN+rVV10": -3.6, "LDA": -2.7, "methods_agree_on_the_sign": "yes", "note": "In PBEsol this change is only an estimate, since a direction in this cell is too flat to resolve. With a force constant of 0.02 eV/Å² there, 1000 over that cell's permittivity is 0.3, but it could be from 0 to 1.1."}, "the permittivity between fields of ±1 MV/cm normal to the film": {"r²SCAN+rVV10": -1.7, "LDA": -1.3, "methods_agree_on_the_sign": "yes"}, "the gap, in eV": {"r²SCAN+rVV10": -0.01, "LDA": -0.03, "HSE06": -0.01, "dielectric-dependent hybrid": -0.01, "methods_agree_on_the_sign": "too close to tell"}}, "r²SCAN+rVV10_structure": {"cell_A": [[3.91, 3.91, 0.0], [3.91, -3.91, 0.0], [-1.955, -1.955, -14.0]], "fractional_positions": {"Sr": "0.2023 0.5000 0.4046; 0.0685 0.5000 0.1370; 0.7023 0.0000 0.4046; 0.2977 0.0000 0.5954; 0.5685 0.0000 0.1370; 0.4315 0.0000 0.8630; 0.7977 0.5000 0.5954; 0.9315 0.5000 0.8630", "Ti": "0.3598 0.5000 0.7197; 0.1402 0.0000 0.2803; 0.8598 0.0000 0.7197; 0.0000 0.0000 0.0000; 0.6402 0.5000 0.2803; 0.5000 0.5000 0.0000", "O": "0.1111 0.2500 0.7222; 0.1111 0.7500 0.7222; 0.2906 0.5000 0.5811; 0.4305 0.5000 0.8610; 0.3889 0.2500 0.2778; 0.6111 0.2500 0.7222; 0.2094 0.0000 0.4189; 0.7906 0.0000 0.5811; 0.0695 0.0000 0.1390; 0.9305 0.0000 0.8610; 0.2500 0.2500 0.0000; 0.3889 0.7500 0.2778; 0.6111 0.7500 0.7222; 0.2500 0.7500 0.0000; 0.8889 0.7500 0.2778; 0.8889 0.2500 0.2778; 0.7094 0.5000 0.4189; 0.5695 0.5000 0.1390; 0.7500 0.7500 0.0000; 0.7500 0.2500 0.0000"}}, "notes_on_the_results": {"doubts": ["The cell has a polar distortion in PBEsol but not in r²SCAN+rVV10 and the LDA, so their static permittivities lie on opposite sides of a polar instability.", "In PBEsol the cell is polar, so its permittivity may be a frozen ferroelectric's, and far from that at room temperature.", "In PBEsol and the LDA a vibration is so flat that the space group, and the directions of any tilts or polarisation, aren't settled."]}, "run_times": ["a search with the learned potential PET-MAD, 3 runs (20 to 34 atoms): 105 to 181 s each on 16 vCPUs (AMD EPYC, Intel Xeon).", "PBEsol relaxation in VASP, 6 runs (34 atoms): 328 to 883 s each on 32 vCPUs (AMD EPYC, Intel Xeon).", "PBEsol forces on displaced atoms in VASP, 8 runs (34 atoms): 913 to 2,276 s each on 32 vCPUs (AMD EPYC, Intel Xeon).", "PBEsol relaxation in VASP (20 atoms): 1,332 s on 16 vCPUs (AMD EPYC).", "r²SCAN+rVV10 relaxation in VASP, 4 runs (34 atoms): 1,262 to 2,195 s each on 32 vCPUs (AMD EPYC, Intel Xeon).", "PBEsol permittivity and Born charges by perturbation theory in VASP, 3 runs (34 atoms): 1,738 to 3,519 s each on 32 vCPUs (AMD EPYC, Intel Xeon).", "r²SCAN+rVV10 forces on displaced atoms in VASP, 9 runs (34 atoms): 529 to 1,164 s each on 32 vCPUs (AMD EPYC, Intel Xeon).", "r²SCAN+rVV10 relaxation in VASP (20 atoms): 2,132 s on 16 vCPUs (Intel Xeon).", "r²SCAN+rVV10 relaxation under constant forces in VASP (34 atoms): 1,860 s on 32 vCPUs (AMD EPYC).", "r²SCAN+rVV10 levels on a fine mesh in VASP (34 atoms): 284 s on 32 vCPUs (AMD EPYC).", "PBEsol relaxation under constant forces in VASP (34 atoms): 1,063 s on 32 vCPUs (AMD EPYC).", "PBEsol levels on a fine mesh in VASP, 3 runs (34 atoms): 301 to 338 s each on 32 vCPUs (AMD EPYC).", "LDA relaxation in VASP, 2 runs (34 atoms): 623 to 1,154 s each on 32 vCPUs (AMD EPYC).", "LDA forces on displaced atoms in VASP, 5 runs (34 atoms): 377 to 1,421 s each on 32 vCPUs (AMD EPYC).", "LDA relaxation in VASP (20 atoms): 1,963 s on 16 vCPUs (AMD EPYC).", "LDA permittivity and Born charges by perturbation theory in VASP (34 atoms): 2,194 s on 32 vCPUs (AMD EPYC).", "LDA relaxation under constant forces in VASP (34 atoms): 431 s on 32 vCPUs (AMD EPYC).", "LDA levels on a fine mesh in VASP (34 atoms): 278 s on 32 vCPUs (AMD EPYC).", "HSE06 single point in VASP, 2 runs (34 atoms): 1,098 to 1,611 s each on 32 vCPUs (AMD EPYC, Intel Xeon).", "dielectric-dependent hybrid single point in VASP (34 atoms): 1,617 s on 32 vCPUs (AMD EPYC)."]}